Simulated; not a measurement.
{"formula": "YNi(SO4)(OH)3", "space_group": "Pnma", "property": "electronic permittivity and Born charges", "method": {"name": "HSE06 perturbation theory, with the ions held, on the structure from r²SCAN+U (U = 2.4 eV on Ni), in its magnetic order", "program": "dft", "known_error": "In our tests of HSE06 on 15 magnetic insulators, beside four in which it gave no value or didn't finish, the electronic permittivity was typically 6% from the measured one, and no crystal's mean error was much over 10%, except in two compounds of Eu, whose values were 20 and 51% too high, but no tested crystal was molecular or hydrogen-bonded."}, "notes": ["The indices and the reflectance, at normal incidence, hold well below the gap and above the vibrations, and the polarisability is by Clausius and Mossotti's relation. A single permittivity is a mean over directions, and the single index and the reflectance follow from the mean electronic permittivity. The principal indices are listed lowest first, and the birefringence is their spread.", "Tensors have x along a and y in the plane of a and b, and a Born tensor is that of the atom at its site's listed position, with a row for each direction of the field. An element's sites are numbered in the structure's order.", "The structure's stability wasn't tested in HSE06.", "The remaining notes are on the crystal's structure and ground state.", "In our tests on oxides of divalent Mn or Ni, the gap in r²SCAN with a U was mostly too narrow, by up to 1.8 eV.", "r²SCAN+U can choose the wrong magnetic order, or give one to a crystal that really has none."], "structure": {"cell": {"a": 6.965, "b": 7.249, "c": 10.301}, "sites": [["Y", "4c", 0.2395, 0.25, 0.1977], ["Ni", "4a", 0, 0, 0], ["H", "4c", 0.23, 0.25, 0.9264], ["H", "8d", 0.0235, 0.0485, 0.7622], ["S", "4c", 0.1205, 0.25, 0.5542], ["O", "4c", 0.0517, 0.25, 0.4171], ["O", "4c", 0.1268, 0.25, 0.9901], ["O", "4c", 0.4602, 0.25, 0.853], ["O", "8d", 0.0467, 0.5665, 0.8081], ["O", "8d", 0.2372, 0.082, 0.576]], "relaxed_in": "r²SCAN+U (U = 2.4 eV on Ni)", "starting_structure": "a measured one from the Crystallography Open Database"}, "values": {"electronic_permittivity": 2.87, "refractive_index": 1.69, "principal_refractive_indices": [1.687, 1.691, 1.704], "birefringence": 0.017, "reflectance_below_the_gap": 0.066, "electronic_polarisability_Å3_per_formula_unit": 11.9, "electronic_permittivity_tensor": [[2.9, 0, 0], [0, 2.85, 0], [0, 0, 2.86]], "born_charges_e": [{"site": "Y", "mean": 3.77, "tensor": [[4.13, 0, 0.4], [0, 3.48, 0], [0.22, 0, 3.71]]}, {"site": "Ni", "mean": 2.03, "tensor": [[2.03, 0.1, 0.14], [-0.08, 2.05, 0.06], [0.12, 0.23, 2.01]]}, {"site": "H1", "mean": 0.56, "tensor": [[0.94, 0, -0.32], [0, 0.3, 0], [-0.21, 0, 0.44]]}, {"site": "H2", "mean": 0.5, "tensor": [[0.3, 0.05, -0.05], [-0.06, 0.61, -0.23], [0.03, -0.27, 0.6]]}, {"site": "S", "mean": 3.8, "tensor": [[3.68, 0, 0.28], [0, 4.02, 0], [0.15, 0, 3.7]]}, {"site": "O1", "mean": -1.69, "tensor": [[-1.52, 0, -0.63], [0, -0.96, 0], [-0.48, 0, -2.58]]}, {"site": "O2", "mean": -1.5, "tensor": [[-1.41, 0, -0.01], [0, -1.66, 0], [-0.14, 0, -1.43]]}, {"site": "O3", "mean": -1.58, "tensor": [[-1.89, 0, -0.46], [0, -1.22, 0], [-0.35, 0, -1.64]]}, {"site": "O4", "mean": -1.58, "tensor": [[-1.61, 0.03, 0.28], [-0.06, -1.45, 0.25], [0.28, 0.23, -1.68]]}, {"site": "O5", "mean": -1.62, "tensor": [[-1.67, 0.76, 0], [0.82, -2.16, 0.25], [-0.04, 0.29, -1.02]]}]}, "ground_state": {"method": "r²SCAN+U", "program": "dft", "energy_above_hull_meV_per_atom": 0, "magnetic_order": "antiferromagnetic"}, "run_times": {"this_property": ["HSE06 single point (52 atoms, 8 k-points, spin-polarised): 38 s on 16 vCPUs (AMD EPYC).", "HSE06 DFPT permittivity and Born charges with their ground state (52 atoms, 8 k-points, further k-points of its own for the field's response, spin-polarised): 8.0 min on 32 vCPUs (AMD EPYC).", "Together these used 4.4 vCPU-hours."]}}